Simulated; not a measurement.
{"fragment": "SiHCl2", "formula": "SiHCl2", "covered_by": "Si*, 25 in the cell, or 15.8 a nm²", "face": "PtSi(011)", "about": "Part of a network of reactions for the thermal atomic layer deposition of PtSi on itself. The slab was cut from the crystal at rev-vdW-DF2's lattice (a = 5.657, b = 3.626, c = 5.967 Å), and is 8.2 Å thick, with its lowest 50% of atoms held and Si outermost. In rev-vdW-DF2 it had the lowest surface energy of 37 endings of 9 low-index faces that aren't polar, each in its smallest cell, at chemical potentials midway between those of the film's equilibria with its two neighbouring solids. In rev-vdW-DF2's tests of this slab with Cl, CO and an adatom, a finer k-mesh than the energies' moved an energy of adsorption by up to 0.02 eV (1.4%), and more held layers by 0.11 eV (9.7%), where the percentages are of those energies' mean size.", "method": "Plane-wave PAW DFT in our DFT code. rev-vdW-DF2 made the structures and vibrations, from starts that learned potentials proposed, and r²SCAN+rVV10, optB88-vdW and RPBE are single points on those structures. optB88-vdW is close kin to rev-vdW-DF2, so their agreement shows little. RPBE has no dispersion, so it binds large fragments too weakly, to the slab and to each other. A star marks what is adsorbed. Energies are electronic, with no zero-point energy unless they say so. PET-MAD ran with D3 dispersion. The slab is Pt48Si48, with its lowest 48 atoms held, in a cell of 1.58 nm² by 27.5 Å, with a dipole correction. Its k-mesh is 2×2 shifted for structures and 2×2 shifted for energies, which are extrapolated from a Gaussian smearing of 0.2 eV. Each energy had a search for lower electronic states. rev-vdW-DF2's also tested for a magnet, and the other methods have spin only where it found one. In a bond or a structure the slab's atoms are marked (s) and the layer's (l), and z is from the slab's highest atom under the layer alone. Atoms count as bonded within 1.22 times the sum of their covalent radii plus 0.1 Å, and hollows of different stacking aren't told apart. Wavenumbers are with the slab held still, so by the reduced mass the stretch of a bond to one of its atoms is too low, by up to about half where that atom is much the lighter. The layer is held still too, so the stretch of a heavy atom's bond to one of its light atoms can be several times too low. The layer serves as the surface. Its atoms stay near their places in the lowest arrangement found in which all touch the slab, and none of the slab's moves by over about 1.8 Å. Each energy is taken against that layer alone. Whatever the equation names is added to the whole layer. Whether such a layer would form, or last at a process's temperature, isn't tested here.", "the_layer_alone_in_rev-vdW-DF2": {"copies_by_their_bonds": {"Si to 1 Pt and 1 Si": 13, "Si to 1 Si": 7, "Si to 1 Pt and 2 Si": 2, "Si to 2 Pt and 1 Si": 2, "no bond to the slab": 1}, "contacts_of_bonding_length_between_copies": {"Si–Si": 39}, "it_rebuilds_the_face": "It moves atoms of the slab by up to about 0.8 Å."}, "known_errors": ["Against 9 binding energies of H, O and small molecules on Ru, Rh and Ir, derived from measurements, the mean absolute error was 0.33 eV (29% of the mean size) in rev-vdW-DF2, 0.49 (43%) in r²SCAN+rVV10, 0.33 (29%) in optB88-vdW and 0.29 (25%) in RPBE. In rev-vdW-DF2, all of them were too strong. RPBE's error is mostly that of NH₃ and two alkanes, which it binds too weakly or not at all. In rev-vdW-DF2, 7 differences between them of over 0.2 eV (0.61 on average) were 25% off, and 100% had the right sign. So rev-vdW-DF2 missed our pass mark (0.2 eV and 25%, with differences under 50% off and 85% right in sign). Trends between faces are barely tested. No measured case had a halogen, a precursor or a large ligand, or was on Mo or a compound.", "That check is of clean faces. Among spectators only two values were checked, water's binding among O on Ru and CO's barrier to burning among O on Rh (with 0.44 of a layer, against the measured 0.5), and the mean absolute error was 0.18 eV (20% of the mean size) in rev-vdW-DF2, 0.33 (37%) in r²SCAN+rVV10, 0.18 (21%) in optB88-vdW and 0.27 (30%) in RPBE. These are too few for a pass.", "A lower arrangement may exist. A fragment that is no step's reactant has seldom had such a start.", "Of 161 random states and tops on covered faces, a search twice as long from another seed found one lower by over 0.1 eV for 29 (18%), by 1.12 eV at most, and only a higher one for 25. It found one for 1 of the 2 that had none.", "In 14 random cases with no spin in the narrower cells, VASP's r²SCAN+rVV10 gave the saddles' heights over their two ends within 0.008 eV of this program's on average (1.0% of their mean size), and 0.04 eV at worst."], "search": "The learned potential PET-MAD relaxed 112 starts, and then 64 changes to the lowest. Another learned potential relaxed the lowest again, with more starts. DFT relaxed 5 of the proposed structures.", "reaction": "2 HCl(g) + SiH4(g) → SiHCl2* + 2.5 H2(g)", "its_energy_eV": {"covered": {"rev-vdW-DF2": -2.49, "r²SCAN+rVV10": -2.4, "optB88-vdW": -2.64, "RPBE": -1.78, "range": "0.86 eV, 37% of their mean size (0.24 eV without RPBE)", "signs": "agree"}, "clean": {"rev-vdW-DF2": -2.63, "r²SCAN+rVV10": -2.85, "optB88-vdW": -2.72, "RPBE": -1.92}}, "rise_from_the_clean_face_eV": {"rev-vdW-DF2": 0.14, "r²SCAN+rVV10": 0.45, "optB88-vdW": 0.08, "RPBE": 0.13, "range": "0.37 eV, 185% of their mean size (0.37 eV without RPBE)", "signs": "agree"}, "in_rev-vdW-DF2": {"bonded": "Si to 1 Si", "bonded_on_the_clean_face": "Si to 1 Si", "bonds_to_the_slab_Å": {"Si2–Si(l)": [2.34]}, "own_bonds_Å": {"Cl1–Si2": 2.07, "Si2–H3": 1.49, "Si2–Cl4": 2.08}, "bader_charge_e": -0.21, "bader_charges_e": {"Cl1": -0.74, "Si2": 1.91, "H3": -0.62, "Cl4": -0.75}, "work_function_eV": {"the_layer_alone": 4.58, "with_it": 4.87}, "wavenumbers_cm-1": "19 22 26 100 105 190 299 484 530 712 741 2151", "structure_Å": "Cl1 0.00 0.00 6.25; Si2 -1.60 0.10 4.95; H3 -2.67 -0.81 5.48; Cl4 -2.39 2.03 4.99; Si(l) -0.95 -0.26 2.73"}, "doubts": ["Some of these results are doubtful; see the notes after them."], "notes_on_the_results": {"doubts": ["SiHCl2* moves distant atoms of the slab or the layer by up to 0.79 Å, so its energy may include a change of the face itself."]}, "run_times": ["a search for a fragment's layers with the learned potential PET-MAD (124 atoms): 2,722 s on 16 vCPUs (AMD EPYC).", "anneals by molecular dynamics, and relaxations with a learned potential, and not DFT (121 atoms): 119 s on one shared H100.", "relaxations with a learned potential, and not DFT, 2 runs (121 to 125 atoms): 1 to 26 s each on one shared H100.", "rev-vdW-DF2 relaxation of a slab in our DFT code, 10 runs (121 to 125 atoms): 138 to 700 s each on 16 vCPUs (AMD EPYC, Intel Xeon).", "rev-vdW-DF2 single point on a slab in our DFT code, with a search for lower electronic states, 4 runs (121 to 125 atoms): 43 to 694 s each on 16 vCPUs (AMD EPYC, Intel Xeon).", "a search for a fragment's poses with the learned potential PET-MAD (125 atoms): 998 s on 16 vCPUs (Intel Xeon).", "r²SCAN+rVV10 single point on a slab in our DFT code, with a search for lower electronic states, 2 runs (121 to 125 atoms): 329 to 398 s each on 16 vCPUs (Intel Xeon).", "optB88-vdW single point on a slab in our DFT code, with a search for lower electronic states, 2 runs (121 to 125 atoms): 41 to 62 s each on 16 vCPUs (AMD EPYC).", "RPBE single point on a slab in our DFT code, with a search for lower electronic states, 2 runs (121 to 125 atoms): 41 to 62 s each on 16 vCPUs (AMD EPYC, Intel Xeon).", "rev-vdW-DF2 force constants of an adsorbate by finite differences in our DFT code (125 atoms): 605 s on 16 vCPUs (Intel Xeon)."]}